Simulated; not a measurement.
{"material": "amorphous Ta₀.₇Sc₀.₃O₂.₂ on GaN", "family": "amorphous insulators on GaN and silicon carbide", "design": {"channel": "GaN", "host": "Ta", "guest": "Sc", "share": 0.3, "nitrogen": 0}, "what": "one periodic stack of amorphous Ta₀.₇Sc₀.₃O₂.₂ and GaN(0001), with two interfaces", "formula": "Ga120Sc10Ta24H18N120O84", "method": "Quenched from the melt with the learned potential PET-MAD, and partly relaxed in r²SCAN with the channel's inner planes held. The barriers use this stack's line-up, HSE06 edges for the channel, and dielectric-dependent PBE0 edges for the vibrating glass. The channel is two mirrored halves, whose backs are capped with hydrogen and face each other across a gap.", "check_against_measurements": {"summary": "Barriers for holes were compared with 18 photoemission values from three groups, mostly of simple oxides on GaN. A change of insulator within one group's values was 0.63 eV off, against 1.03 eV for predicting no change, but among the metal oxides alone it was hardly better than predicting no change. Barriers for electrons failed the same check (1.6 eV off, no better than no change), and oxynitrides, the interface's own dipole and the other properties are unchecked.", "properties": {"barrier for holes": {"bar": "missed, with an error in a change of 0.63 eV, where 0.5 was allowed and predicting no change gives 1.03", "least_change_taken_as_resolved": "0.65 eV"}}, "failed": {"barrier for electrons": "an error in a change of 1.63 eV, against a bar of 0.50 and 1.60 for predicting no change"}}, "known_limit": "Against 12 measured cases on GaN and SiC, ten of this method's conduction edges were within about 0.8 eV, as often high as low. MgO's was about 3 eV too low, and that of an oxide of Al and Ti 1.5 eV too high. So a change in the barrier for electrons between insulators was no better than predicting none.", "caveats": ["By our own rule, a cell is partly crystallised if its cations' strongest Bragg peak is over half a perfect crystal's. Glassy ones have 0.15 to 0.4 of it, and some lie between.", "The hybrid's gaps of these glasses can miss those of real films by about 2 eV either way. Silica's is 9.9 eV against a measured 8.9 (Afanas'ev and Stesmans, 2000), and MgO's barriers on GaN are 2.3 eV for holes and 0.1 for electrons, against a measured 1.2 and 2.8 (Supardan and colleagues, 2019)."], "against_photoemission": "This very pair wasn't compared. In the check's Ta₂O₅ on GaN, the insulator's conduction edge over the channel's valence edge is 0.78 eV above one group's measured value, and the barrier for holes is 0.44 eV above one group's measured value. This design may miss by another amount.", "quench_ps": 13.8, "partly_crystallised": false, "strongest_bragg_peak_of_the_cations": 0.251, "barriers_ev": {"electrons": 1.862, "holes": 0.813}, "r2scan_gap_at_one_k_point_ev": 2.328, "largest_force_left_ev_angstrom": 0.344, "structure_from_learned_potential": {"lattice_angstrom": [[9.567, 5.524, 0.0], [-9.567, 5.524, 0.0], [0.0, 0.0, 46.814]], "sites_fractional": [["Ga", 0.9993, 0.5081, 0.5977], ["Ga", 0.1652, 0.8384, 0.5991], ["Ga", 0.9992, 0.0033, 0.5981], ["Ga", 0.1692, 0.3425, 0.5989], ["Ga", 0.3374, 0.6733, 0.5979], ["Ga", 0.3321, 0.1693, 0.5996], ["Ga", 0.497, 0.5046, 0.6011], ["Ga", 0.6658, 0.8395, 0.5985], ["Ga", 0.4971, 0.0051, 0.5966], ["Ga", 0.6647, 0.3408, 0.6029], ["Ga", 0.828, 0.6716, 0.6027], ["Ga", 0.8377, 0.174, 0.5994], ["N", 0.169, 0.6731, 0.586], ["N", 0.3295, 0.0038, 0.5843], ["N", 0.1659, 0.1728, 0.5865], ["N", 0.3345, 0.5048, 0.585], ["N", 0.5018, 0.8398, 0.5843], ["N", 0.4983, 0.3379, 0.5869], ["N", 0.6633, 0.6701, 0.5865], ["N", 0.8338, 0.006, 0.5854], ["N", 0.6699, 0.176, 0.587], ["N", 0.8297, 0.5064, 0.5873], ["N", 0.9943, 0.833, 0.5858], ["N", 0.0026, 0.3414, 0.585], ["Ga", 0.1673, 0.6679, 0.5439], ["Ga", 0.3324, 0.0004, 0.5433], ["Ga", 0.167, 0.1677, 0.5441], ["Ga", 0.3342, 0.5003, 0.5437], ["Ga", 0.5005, 0.8338, 0.5431], ["Ga", 0.5001, 0.3341, 0.5448], ["Ga", 0.6664, 0.6666, 0.5445], ["Ga", 0.8333, 0.001, 0.5437], ["Ga", 0.668, 0.1691, 0.5445], ["Ga", 0.8316, 0.5009, 0.5448], ["Ga", 0.9985, 0.8322, 0.5442], ["Ga", 0.0007, 0.3344, 0.5436], ["N", 0.0, 0.5, 0.5302], ["N", 0.1667, 0.8333, 0.5302], ["N", 0.0, 0.0, 0.5302], ["N", 0.1667, 0.3333, 0.5302], ["N", 0.3333, 0.6667, 0.5302], ["N", 0.3333, 0.1667, 0.5302], ["N", 0.5, 0.5, 0.5302], ["N", 0.6667, 0.8333, 0.5302], ["N", 0.5, 0.0, 0.5302], ["N", 0.6667, 0.3333, 0.5302], ["N", 0.8333, 0.6667, 0.5302], ["N", 0.8333, 0.1667, 0.5302], ["Ga", 0.0, 0.5, 0.4884], ["Ga", 0.1667, 0.8333, 0.4884], ["Ga", 0.0, 0.0, 0.4884], ["Ga", 0.1667, 0.3333, 0.4884], ["Ga", 0.3333, 0.6667, 0.4884], ["Ga", 0.3333, 0.1667, 0.4884], ["Ga", 0.5, 0.5, 0.4884], ["Ga", 0.6667, 0.8333, 0.4884], ["Ga", 0.5, 0.0, 0.4884], ["Ga", 0.6667, 0.3333, 0.4884], ["Ga", 0.8333, 0.6667, 0.4884], ["Ga", 0.8333, 0.1667, 0.4884], ["N", 0.1667, 0.6667, 0.4747], ["N", 0.3333, 1.0, 0.4747], ["N", 0.1667, 0.1667, 0.4747], ["N", 0.3333, 0.5, 0.4747], ["N", 0.5, 0.8333, 0.4747], ["N", 0.5, 0.3333, 0.4747], ["N", 0.6667, 0.6667, 0.4747], ["N", 0.8333, 1.0, 0.4747], ["N", 0.6667, 0.1667, 0.4747], ["N", 0.8333, 0.5, 0.4747], ["N", 0.0, 0.8333, 0.4747], ["N", 1.0, 0.3333, 0.4747], ["Ga", 0.1667, 0.6667, 0.4329], ["Ga", 0.3333, 1.0, 0.4329], ["Ga", 0.1667, 0.1667, 0.4329], ["Ga", 0.3333, 0.5, 0.4329], ["Ga", 0.5, 0.8333, 0.4329], ["Ga", 0.5, 0.3333, 0.4329], ["Ga", 0.6667, 0.6667, 0.4329], ["Ga", 0.8333, 1.0, 0.4329], ["Ga", 0.6667, 0.1667, 0.4329], ["Ga", 0.8333, 0.5, 0.4329], ["Ga", 0.0, 0.8333, 0.4329], ["Ga", 1.0, 0.3333, 0.4329], ["N", 0.0, 0.5, 0.4192], ["N", 0.1667, 0.8333, 0.4192], ["N", 0.0, 0.0, 0.4192], ["N", 0.1667, 0.3333, 0.4192], ["N", 0.3333, 0.6667, 0.4192], ["N", 0.3333, 0.1667, 0.4192], ["N", 0.5, 0.5, 0.4192], ["N", 0.6667, 0.8333, 0.4192], ["N", 0.5, 0.0, 0.4192], ["N", 0.6667, 0.3333, 0.4192], ["N", 0.8333, 0.6667, 0.4192], ["N", 0.8333, 0.1667, 0.4192], ["Ga", 0.0, 0.5, 0.3774], ["Ga", 0.1667, 0.8333, 0.3774], ["Ga", 0.0, 0.0, 0.3774], ["Ga", 0.1667, 0.3333, 0.3774], ["Ga", 0.3333, 0.6667, 0.3774], ["Ga", 0.3333, 0.1667, 0.3774], ["Ga", 0.5, 0.5, 0.3774], ["Ga", 0.6667, 0.8333, 0.3774], ["Ga", 0.5, 0.0, 0.3774], ["Ga", 0.6667, 0.3333, 0.3774], ["Ga", 0.8333, 0.6667, 0.3774], ["Ga", 0.8333, 0.1667, 0.3774], ["N", 0.1667, 0.6667, 0.3638], ["N", 0.3333, 1.0, 0.3638], ["N", 0.1667, 0.1667, 0.3638], ["N", 0.3333, 0.5, 0.3638], ["N", 0.5, 0.8333, 0.3638], ["N", 0.5, 0.3333, 0.3638], ["N", 0.6667, 0.6667, 0.3638], ["N", 0.8333, 1.0, 0.3638], ["N", 0.6667, 0.1667, 0.3638], ["N", 0.8333, 0.5, 0.3638], ["N", 0.0, 0.8333, 0.3638], ["N", 1.0, 0.3333, 0.3638], ["H", 0.3333, 1.0, 0.342], ["H", 0.1667, 0.1667, 0.342], ["H", 0.3333, 0.5, 0.342], ["H", 0.5, 0.8333, 0.342], ["H", 0.6667, 0.6667, 0.342], ["H", 0.6667, 0.1667, 0.342], ["H", 0.8333, 0.5, 0.342], ["H", 0.0, 0.8333, 0.342], ["H", 1.0, 0.3333, 0.342], ["Ga", 0.9969, 0.4969, 0.0016], ["Ga", 0.1619, 0.8299, 0.9998], ["Ga", 0.9943, 0.9997, 0.9995], ["Ga", 0.1629, 0.3336, 0.0016], ["Ga", 0.3277, 0.663, 0.0008], ["Ga", 0.3326, 0.1657, 0.0003], ["Ga", 0.4959, 0.4982, 0.9999], ["Ga", 0.6614, 0.8289, 0.0015], ["Ga", 0.496, 0.9995, 0.9999], ["Ga", 0.6645, 0.3313, 0.0012], ["Ga", 0.8318, 0.6661, 0.0013], ["Ga", 0.8297, 0.1641, 0.9991], ["N", 0.1626, 0.6646, 0.0144], ["N", 0.3283, 0.9976, 0.0135], ["N", 0.1649, 0.1657, 0.013], ["N", 0.3306, 0.4991, 0.0146], ["N", 0.4938, 0.8324, 0.0137], ["N", 0.4984, 0.3329, 0.0137], ["N", 0.6637, 0.6622, 0.0142], ["N", 0.8272, 0.9979, 0.0137], ["N", 0.6636, 0.1631, 0.0137], ["N", 0.8303, 0.4977, 0.0143], ["N", 0.9988, 0.8362, 0.0136], ["N", 0.9945, 0.3288, 0.0144], ["Ga", 0.1664, 0.6666, 0.0557], ["Ga", 0.3326, 0.9995, 0.0553], ["Ga", 0.1665, 0.1662, 0.0552], ["Ga", 0.3333, 0.5, 0.0558], ["Ga", 0.4989, 0.8334, 0.0554], ["Ga", 0.4999, 0.3337, 0.0555], ["Ga", 0.6662, 0.6657, 0.0557], ["Ga", 0.8327, 0.0003, 0.0553], ["Ga", 0.6666, 0.1659, 0.0554], ["Ga", 0.8329, 0.4997, 0.0558], ["Ga", 0.0004, 0.8343, 0.0553], ["Ga", 0.999, 0.3325, 0.0558], ["N", 0.0, 0.5, 0.0692], ["N", 0.1667, 0.8333, 0.0692], ["N", 0.0, 0.0, 0.0692], ["N", 0.1667, 0.3333, 0.0692], ["N", 0.3333, 0.6667, 0.0692], ["N", 0.3333, 0.1667, 0.0692], ["N", 0.5, 0.5, 0.0692], ["N", 0.6667, 0.8333, 0.0692], ["N", 0.5, 0.0, 0.0692], ["N", 0.6667, 0.3333, 0.0692], ["N", 0.8333, 0.6667, 0.0692], ["N", 0.8333, 0.1667, 0.0692], ["Ga", 0.0, 0.5, 0.111], ["Ga", 0.1667, 0.8333, 0.111], ["Ga", 0.0, 0.0, 0.111], ["Ga", 0.1667, 0.3333, 0.111], ["Ga", 0.3333, 0.6667, 0.111], ["Ga", 0.3333, 0.1667, 0.111], ["Ga", 0.5, 0.5, 0.111], ["Ga", 0.6667, 0.8333, 0.111], ["Ga", 0.5, 0.0, 0.111], ["Ga", 0.6667, 0.3333, 0.111], ["Ga", 0.8333, 0.6667, 0.111], ["Ga", 0.8333, 0.1667, 0.111], ["N", 0.1667, 0.6667, 0.1246], ["N", 0.3333, 1.0, 0.1246], ["N", 0.1667, 0.1667, 0.1246], ["N", 0.3333, 0.5, 0.1246], ["N", 0.5, 0.8333, 0.1246], ["N", 0.5, 0.3333, 0.1246], ["N", 0.6667, 0.6667, 0.1246], ["N", 0.8333, 1.0, 0.1246], ["N", 0.6667, 0.1667, 0.1246], ["N", 0.8333, 0.5, 0.1246], ["N", 0.0, 0.8333, 0.1246], ["N", 1.0, 0.3333, 0.1246], ["Ga", 0.1667, 0.6667, 0.1664], ["Ga", 0.3333, 1.0, 0.1664], ["Ga", 0.1667, 0.1667, 0.1664], ["Ga", 0.3333, 0.5, 0.1664], ["Ga", 0.5, 0.8333, 0.1664], ["Ga", 0.5, 0.3333, 0.1664], ["Ga", 0.6667, 0.6667, 0.1664], ["Ga", 0.8333, 1.0, 0.1664], ["Ga", 0.6667, 0.1667, 0.1664], ["Ga", 0.8333, 0.5, 0.1664], ["Ga", 0.0, 0.8333, 0.1664], ["Ga", 1.0, 0.3333, 0.1664], ["N", 0.0, 0.5, 0.1801], ["N", 0.1667, 0.8333, 0.1801], ["N", 0.0, 0.0, 0.1801], ["N", 0.1667, 0.3333, 0.1801], ["N", 0.3333, 0.6667, 0.1801], ["N", 0.3333, 0.1667, 0.1801], ["N", 0.5, 0.5, 0.1801], ["N", 0.6667, 0.8333, 0.1801], ["N", 0.5, 0.0, 0.1801], ["N", 0.6667, 0.3333, 0.1801], ["N", 0.8333, 0.6667, 0.1801], ["N", 0.8333, 0.1667, 0.1801], ["Ga", 0.0, 0.5, 0.2219], ["Ga", 0.1667, 0.8333, 0.2219], ["Ga", 0.0, 0.0, 0.2219], ["Ga", 0.1667, 0.3333, 0.2219], ["Ga", 0.3333, 0.6667, 0.2219], ["Ga", 0.3333, 0.1667, 0.2219], ["Ga", 0.5, 0.5, 0.2219], ["Ga", 0.6667, 0.8333, 0.2219], ["Ga", 0.5, 0.0, 0.2219], ["Ga", 0.6667, 0.3333, 0.2219], ["Ga", 0.8333, 0.6667, 0.2219], ["Ga", 0.8333, 0.1667, 0.2219], ["N", 0.1667, 0.6667, 0.2356], ["N", 0.3333, 1.0, 0.2356], ["N", 0.1667, 0.1667, 0.2356], ["N", 0.3333, 0.5, 0.2356], ["N", 0.5, 0.8333, 0.2356], ["N", 0.5, 0.3333, 0.2356], ["N", 0.6667, 0.6667, 0.2356], ["N", 0.8333, 1.0, 0.2356], ["N", 0.6667, 0.1667, 0.2356], ["N", 0.8333, 0.5, 0.2356], ["N", 0.0, 0.8333, 0.2356], ["N", 1.0, 0.3333, 0.2356], ["H", 0.3333, 1.0, 0.2574], ["H", 0.1667, 0.1667, 0.2574], ["H", 0.3333, 0.5, 0.2574], ["H", 0.5, 0.8333, 0.2574], ["H", 0.6667, 0.6667, 0.2574], ["H", 0.6667, 0.1667, 0.2574], ["H", 0.8333, 0.5, 0.2574], ["H", 0.0, 0.8333, 0.2574], ["H", 1.0, 0.3333, 0.2574], ["O", 0.7826, 0.7458, 0.8579], ["Ta", 0.4761, 0.1477, 0.9334], ["O", 0.611, 0.0628, 0.682], ["O", 0.7869, 0.5679, 0.7046], ["O", 0.9925, 0.9878, 0.6379], ["O", 0.2835, 0.1031, 0.7954], ["O", 0.2001, 0.1637, 0.6889], ["O", 0.1291, 0.1837, 0.9158], ["O", 0.0495, 0.6269, 0.7147], ["O", 0.9614, 0.1453, 0.7339], ["O", 0.185, 0.388, 0.6391], ["O", 0.9732, 0.3352, 0.7997], ["Ta", 0.8085, 0.3235, 0.9346], ["Ta", 0.9904, 0.6817, 0.9363], ["O", 0.3111, 0.4925, 0.9177], ["O", 0.5237, 0.5131, 0.8579], ["O", 0.1782, 0.8008, 0.8556], ["O", 0.0026, 0.8092, 0.9104], ["Sc", 0.7831, 0.121, 0.7051], ["Ta", 0.6609, 0.0908, 0.7665], ["O", 0.3092, 0.3585, 0.7438], ["Ta", 0.2754, 0.9937, 0.7643], ["O", 0.6521, 0.2, 0.9132], ["Ta", 0.2436, 0.6773, 0.7209], ["O", 0.4728, 0.0068, 0.9602], ["O", 0.5082, 0.7318, 0.8585], ["Ta", 0.7245, 0.5487, 0.8504], ["Ta", 0.0073, 0.3734, 0.6581], ["Sc", 0.9583, 0.76, 0.7208], ["O", 0.2082, 0.545, 0.7507], ["O", 0.8211, 0.8311, 0.7422], ["O", 0.0711, 0.1281, 0.7901], ["Sc", 0.6342, 0.5037, 0.6696], ["O", 0.9958, 0.866, 0.6852], ["O", 0.4791, 0.9964, 0.6351], ["O", 0.7037, 0.2352, 0.7941], ["O", 0.4153, 0.4718, 0.693], ["O", 0.9975, 0.4868, 0.962], ["O", 0.5185, 0.3084, 0.6919], ["Ta", 0.8566, 0.4229, 0.7967], ["O", 0.7827, 0.021, 0.7803], ["O", 0.893, 0.2092, 0.6377], ["O", 0.4327, 0.2829, 0.9082], ["O", 0.6256, 0.7885, 0.964], ["Sc", 0.5198, 0.8817, 0.6604], ["O", 0.3077, 0.334, 0.8397], ["O", 0.4432, 0.7175, 0.7406], ["O", 0.7594, 0.5154, 0.8131], ["O", 0.4051, 0.5289, 0.799], ["O", 0.6112, 0.3446, 0.8594], ["Ta", 0.6372, 0.7694, 0.7271], ["Sc", 0.3328, 0.8271, 0.9333], ["O", 0.9709, 0.02, 0.9614], ["Ta", 0.3868, 0.5692, 0.8393], ["O", 0.2034, 0.4971, 0.854], ["O", 0.825, 0.9939, 0.906], ["Ta", 0.0252, 0.343, 0.8386], ["Ta", 0.9442, 0.0268, 0.7612], ["O", 0.3769, 0.6854, 0.6367], ["O", 0.1492, 0.6445, 0.9186], ["O", 0.8397, 0.9978, 0.6854], ["O", 0.3574, 0.1845, 0.9604], ["Ta", 0.953, 0.1194, 0.9311], ["O", 0.9982, 0.5086, 0.6378], ["Ta", 0.3787, 0.5349, 0.7598], ["Ta", 0.339, 0.5372, 0.6643], ["O", 0.8633, 0.6735, 0.963], ["Sc", 0.8529, 0.4454, 0.7195], ["Sc", 0.0029, 0.8047, 0.8676], ["O", 0.3224, 0.9997, 0.6836], ["Ta", 0.3512, 0.2742, 0.7112], ["Ta", 0.5079, 0.6618, 0.937], ["O", 0.4798, 0.5067, 0.641], ["O", 0.9844, 0.3276, 0.9185], ["O", 0.6335, 0.6651, 0.9112], ["O", 0.0487, 0.9499, 0.8375], ["O", 0.789, 0.6782, 0.6423], ["O", 0.4701, 0.01, 0.7707], ["O", 0.0811, 0.9393, 0.7507], ["O", 0.4645, 0.4896, 0.9608], ["O", 0.8864, 0.3285, 0.6899], ["Ta", 0.8343, 0.8664, 0.6611], ["O", 0.1573, 0.8037, 0.9605], ["O", 0.8823, 0.4962, 0.7613], ["Ta", 0.1818, 0.9954, 0.6631], ["O", 0.7333, 0.2239, 0.7371], ["O", 0.4774, 0.7928, 0.9166], ["O", 0.166, 0.4772, 0.6859], ["O", 0.6826, 0.8685, 0.6384], ["O", 0.3108, 0.6472, 0.9609], ["O", 0.8887, 0.5927, 0.8671], ["O", 0.3788, 0.7159, 0.6885], ["Ta", 0.191, 0.7276, 0.8216], ["O", 0.321, 0.1447, 0.6389], ["O", 0.3433, 0.7023, 0.8179], ["O", 0.6619, 0.727, 0.6892], ["O", 0.6434, 0.3472, 0.6423], ["O", 0.2712, 0.8406, 0.7357], ["O", 0.8364, 0.18, 0.9589], ["O", 0.6584, 0.9527, 0.7323], ["O", 0.3574, 0.1467, 0.7372], ["O", 0.3567, 0.9988, 0.9126], ["O", 0.1512, 0.8525, 0.6377], ["Sc", 0.305, 0.3141, 0.9368], ["O", 0.0222, 0.5592, 0.8195], ["Ta", 0.4286, 0.3014, 0.8664], ["Ta", 0.1671, 0.1269, 0.8258], ["Ta", 0.1531, 0.4881, 0.935], ["O", 0.1584, 0.3458, 0.962], ["O", 0.8776, 0.32, 0.857], ["O", 0.6673, 0.3082, 0.9618], ["O", 0.3113, 0.1226, 0.8539], ["Sc", 0.6794, 0.814, 0.8827], ["O", 0.5707, 0.599, 0.7489], ["Sc", 0.5103, 0.1556, 0.6635], ["O", 0.1902, 0.8308, 0.791], ["O", 0.0408, 0.1846, 0.8443], ["O", 0.8545, 0.4973, 0.9202]]}, "structure_after_r2scan": {"lattice_angstrom": [[9.567, 5.524, 0.0], [-9.567, 5.524, 0.0], [0.0, 0.0, 46.814]], "sites_fractional": [["Ga", 0.0027, 0.5066, 0.5985], ["Ga", 0.1688, 0.8366, 0.5986], ["Ga", 0.0014, 0.0013, 0.5996], ["Ga", 0.174, 0.3429, 0.5996], ["Ga", 0.3426, 0.6752, 0.599], ["Ga", 0.3351, 0.1665, 0.5998], ["Ga", 0.5031, 0.5032, 0.6005], ["Ga", 0.6713, 0.8365, 0.5965], ["Ga", 0.5031, 0.0032, 0.5966], ["Ga", 0.6686, 0.3357, 0.6022], ["Ga", 0.8339, 0.6683, 0.5996], ["Ga", 0.8436, 0.1748, 0.6003], ["N", 0.1721, 0.6707, 0.586], ["N", 0.3348, 0.0024, 0.5844], ["N", 0.1685, 0.1717, 0.5872], ["N", 0.3389, 0.5052, 0.5856], ["N", 0.5062, 0.838, 0.5838], ["N", 0.5016, 0.3352, 0.5869], ["N", 0.6677, 0.6667, 0.5852], ["N", 0.8394, 0.0075, 0.5855], ["N", 0.6756, 0.1741, 0.5865], ["N", 0.8336, 0.502, 0.5864], ["N", 0.9994, 0.8343, 0.5852], ["N", 0.0078, 0.3417, 0.5854], ["Ga", 0.1677, 0.6673, 0.5441], ["Ga", 0.3332, 0.0003, 0.5435], ["Ga", 0.167, 0.1675, 0.5446], ["Ga", 0.3344, 0.5006, 0.5441], ["Ga", 0.5005, 0.8337, 0.543], ["Ga", 0.5005, 0.3336, 0.5448], ["Ga", 0.6664, 0.6658, 0.5438], ["Ga", 0.8347, 0.0018, 0.5439], ["Ga", 0.6689, 0.1688, 0.5445], ["Ga", 0.8326, 0.4999, 0.5444], ["Ga", 0.9994, 0.8331, 0.5439], ["Ga", 0.0012, 0.3343, 0.544], ["N", 0.0, 0.5, 0.5302], ["N", 0.1667, 0.8333, 0.5302], ["N", 0.0, 0.0, 0.5302], ["N", 0.1667, 0.3333, 0.5302], ["N", 0.3333, 0.6667, 0.5302], ["N", 0.3333, 0.1667, 0.5302], ["N", 0.5, 0.5, 0.5302], ["N", 0.6667, 0.8333, 0.5302], ["N", 0.5, 0.0, 0.5302], ["N", 0.6667, 0.3333, 0.5302], ["N", 0.8333, 0.6667, 0.5302], ["N", 0.8333, 0.1667, 0.5302], ["Ga", 0.0, 0.5, 0.4884], ["Ga", 0.1667, 0.8333, 0.4884], ["Ga", 0.0, 0.0, 0.4884], ["Ga", 0.1667, 0.3333, 0.4884], ["Ga", 0.3333, 0.6667, 0.4884], ["Ga", 0.3333, 0.1667, 0.4884], ["Ga", 0.5, 0.5, 0.4884], ["Ga", 0.6667, 0.8333, 0.4884], ["Ga", 0.5, 0.0, 0.4884], ["Ga", 0.6667, 0.3333, 0.4884], ["Ga", 0.8333, 0.6667, 0.4884], ["Ga", 0.8333, 0.1667, 0.4884], ["N", 0.1667, 0.6667, 0.4747], ["N", 0.3333, 1.0, 0.4747], ["N", 0.1667, 0.1667, 0.4747], ["N", 0.3333, 0.5, 0.4747], ["N", 0.5, 0.8333, 0.4747], ["N", 0.5, 0.3333, 0.4747], ["N", 0.6667, 0.6667, 0.4747], ["N", 0.8333, 1.0, 0.4747], ["N", 0.6667, 0.1667, 0.4747], ["N", 0.8333, 0.5, 0.4747], ["N", 0.0, 0.8333, 0.4747], ["N", 1.0, 0.3333, 0.4747], ["Ga", 0.1667, 0.6667, 0.4329], ["Ga", 0.3333, 1.0, 0.4329], ["Ga", 0.1667, 0.1667, 0.4329], ["Ga", 0.3333, 0.5, 0.4329], ["Ga", 0.5, 0.8333, 0.4329], ["Ga", 0.5, 0.3333, 0.4329], ["Ga", 0.6667, 0.6667, 0.4329], ["Ga", 0.8333, 1.0, 0.4329], ["Ga", 0.6667, 0.1667, 0.4329], ["Ga", 0.8333, 0.5, 0.4329], ["Ga", 0.0, 0.8333, 0.4329], ["Ga", 1.0, 0.3333, 0.4329], ["N", 0.0, 0.5, 0.4192], ["N", 0.1667, 0.8333, 0.4192], ["N", 0.0, 0.0, 0.4192], ["N", 0.1667, 0.3333, 0.4192], ["N", 0.3333, 0.6667, 0.4192], ["N", 0.3333, 0.1667, 0.4192], ["N", 0.5, 0.5, 0.4192], ["N", 0.6667, 0.8333, 0.4192], ["N", 0.5, 0.0, 0.4192], ["N", 0.6667, 0.3333, 0.4192], ["N", 0.8333, 0.6667, 0.4192], ["N", 0.8333, 0.1667, 0.4192], ["Ga", 0.0, 0.5, 0.3774], ["Ga", 0.1667, 0.8333, 0.3774], ["Ga", 0.0, 0.0, 0.3774], ["Ga", 0.1667, 0.3333, 0.3774], ["Ga", 0.3333, 0.6667, 0.3774], ["Ga", 0.3333, 0.1667, 0.3774], ["Ga", 0.5, 0.5, 0.3774], ["Ga", 0.6667, 0.8333, 0.3774], ["Ga", 0.5, 0.0, 0.3774], ["Ga", 0.6667, 0.3333, 0.3774], ["Ga", 0.8333, 0.6667, 0.3774], ["Ga", 0.8333, 0.1667, 0.3774], ["N", 0.1667, 0.6667, 0.3638], ["N", 0.3333, 1.0, 0.3638], ["N", 0.1667, 0.1667, 0.3638], ["N", 0.3333, 0.5, 0.3638], ["N", 0.5, 0.8333, 0.3638], ["N", 0.5, 0.3333, 0.3638], ["N", 0.6667, 0.6667, 0.3638], ["N", 0.8333, 1.0, 0.3638], ["N", 0.6667, 0.1667, 0.3638], ["N", 0.8333, 0.5, 0.3638], ["N", 0.0, 0.8333, 0.3638], ["N", 1.0, 0.3333, 0.3638], ["H", 0.3333, 1.0, 0.342], ["H", 0.1667, 0.1667, 0.342], ["H", 0.3333, 0.5, 0.342], ["H", 0.5, 0.8333, 0.342], ["H", 0.6667, 0.6667, 0.342], ["H", 0.6667, 0.1667, 0.342], ["H", 0.8333, 0.5, 0.342], ["H", 0.0, 0.8333, 0.342], ["H", 1.0, 0.3333, 0.342], ["Ga", 0.9961, 0.4949, 0.0015], ["Ga", 0.1609, 0.8276, 0.9996], ["Ga", 0.9942, 0.9977, 0.9993], ["Ga", 0.1626, 0.3316, 0.0014], ["Ga", 0.3265, 0.6605, 0.0007], ["Ga", 0.3322, 0.1641, 1.0], ["Ga", 0.4952, 0.4966, 0.9992], ["Ga", 0.6602, 0.8269, 0.0005], ["Ga", 0.4951, 0.9972, 0.9997], ["Ga", 0.664, 0.3297, 0.0011], ["Ga", 0.8308, 0.6645, 0.0009], ["Ga", 0.8291, 0.1617, 0.9991], ["N", 0.1618, 0.6627, 0.0144], ["N", 0.3277, 0.9959, 0.0133], ["N", 0.1647, 0.164, 0.0129], ["N", 0.3304, 0.4972, 0.0144], ["N", 0.4933, 0.8302, 0.0133], ["N", 0.498, 0.3316, 0.0135], ["N", 0.6628, 0.661, 0.0138], ["N", 0.8265, 0.9954, 0.0134], ["N", 0.6631, 0.1612, 0.0136], ["N", 0.83, 0.4964, 0.0142], ["N", 0.9981, 0.834, 0.0135], ["N", 0.9942, 0.3271, 0.0143], ["Ga", 0.1663, 0.6665, 0.0557], ["Ga", 0.3325, 0.9994, 0.0552], ["Ga", 0.1665, 0.1661, 0.0551], ["Ga", 0.3334, 0.4999, 0.0557], ["Ga", 0.499, 0.8332, 0.0552], ["Ga", 0.4998, 0.3337, 0.0553], ["Ga", 0.666, 0.6656, 0.0553], ["Ga", 0.8325, 0.9997, 0.0551], ["Ga", 0.6665, 0.1656, 0.0553], ["Ga", 0.833, 0.4997, 0.0557], ["Ga", 0.0002, 0.834, 0.0552], ["Ga", 0.999, 0.3323, 0.0557], ["N", 0.0, 0.5, 0.0692], ["N", 0.1667, 0.8333, 0.0692], ["N", 0.0, 0.0, 0.0692], ["N", 0.1667, 0.3333, 0.0692], ["N", 0.3333, 0.6667, 0.0692], ["N", 0.3333, 0.1667, 0.0692], ["N", 0.5, 0.5, 0.0692], ["N", 0.6667, 0.8333, 0.0692], ["N", 0.5, 0.0, 0.0692], ["N", 0.6667, 0.3333, 0.0692], ["N", 0.8333, 0.6667, 0.0692], ["N", 0.8333, 0.1667, 0.0692], ["Ga", 0.0, 0.5, 0.111], ["Ga", 0.1667, 0.8333, 0.111], ["Ga", 0.0, 0.0, 0.111], ["Ga", 0.1667, 0.3333, 0.111], ["Ga", 0.3333, 0.6667, 0.111], ["Ga", 0.3333, 0.1667, 0.111], ["Ga", 0.5, 0.5, 0.111], ["Ga", 0.6667, 0.8333, 0.111], ["Ga", 0.5, 0.0, 0.111], ["Ga", 0.6667, 0.3333, 0.111], ["Ga", 0.8333, 0.6667, 0.111], ["Ga", 0.8333, 0.1667, 0.111], ["N", 0.1667, 0.6667, 0.1246], ["N", 0.3333, 1.0, 0.1246], ["N", 0.1667, 0.1667, 0.1246], ["N", 0.3333, 0.5, 0.1246], ["N", 0.5, 0.8333, 0.1246], ["N", 0.5, 0.3333, 0.1246], ["N", 0.6667, 0.6667, 0.1246], ["N", 0.8333, 1.0, 0.1246], ["N", 0.6667, 0.1667, 0.1246], ["N", 0.8333, 0.5, 0.1246], ["N", 0.0, 0.8333, 0.1246], ["N", 1.0, 0.3333, 0.1246], ["Ga", 0.1667, 0.6667, 0.1664], ["Ga", 0.3333, 1.0, 0.1664], ["Ga", 0.1667, 0.1667, 0.1664], ["Ga", 0.3333, 0.5, 0.1664], ["Ga", 0.5, 0.8333, 0.1664], ["Ga", 0.5, 0.3333, 0.1664], ["Ga", 0.6667, 0.6667, 0.1664], ["Ga", 0.8333, 1.0, 0.1664], ["Ga", 0.6667, 0.1667, 0.1664], ["Ga", 0.8333, 0.5, 0.1664], ["Ga", 0.0, 0.8333, 0.1664], ["Ga", 1.0, 0.3333, 0.1664], ["N", 0.0, 0.5, 0.1801], ["N", 0.1667, 0.8333, 0.1801], ["N", 0.0, 0.0, 0.1801], ["N", 0.1667, 0.3333, 0.1801], ["N", 0.3333, 0.6667, 0.1801], ["N", 0.3333, 0.1667, 0.1801], ["N", 0.5, 0.5, 0.1801], ["N", 0.6667, 0.8333, 0.1801], ["N", 0.5, 0.0, 0.1801], ["N", 0.6667, 0.3333, 0.1801], ["N", 0.8333, 0.6667, 0.1801], ["N", 0.8333, 0.1667, 0.1801], ["Ga", 0.0, 0.5, 0.2219], ["Ga", 0.1667, 0.8333, 0.2219], ["Ga", 0.0, 0.0, 0.2219], ["Ga", 0.1667, 0.3333, 0.2219], ["Ga", 0.3333, 0.6667, 0.2219], ["Ga", 0.3333, 0.1667, 0.2219], ["Ga", 0.5, 0.5, 0.2219], ["Ga", 0.6667, 0.8333, 0.2219], ["Ga", 0.5, 0.0, 0.2219], ["Ga", 0.6667, 0.3333, 0.2219], ["Ga", 0.8333, 0.6667, 0.2219], ["Ga", 0.8333, 0.1667, 0.2219], ["N", 0.1667, 0.6667, 0.2356], ["N", 0.3333, 1.0, 0.2356], ["N", 0.1667, 0.1667, 0.2356], ["N", 0.3333, 0.5, 0.2356], ["N", 0.5, 0.8333, 0.2356], ["N", 0.5, 0.3333, 0.2356], ["N", 0.6667, 0.6667, 0.2356], ["N", 0.8333, 1.0, 0.2356], ["N", 0.6667, 0.1667, 0.2356], ["N", 0.8333, 0.5, 0.2356], ["N", 0.0, 0.8333, 0.2356], ["N", 1.0, 0.3333, 0.2356], ["H", 0.3333, 1.0, 0.2574], ["H", 0.1667, 0.1667, 0.2574], ["H", 0.3333, 0.5, 0.2574], ["H", 0.5, 0.8333, 0.2574], ["H", 0.6667, 0.6667, 0.2574], ["H", 0.6667, 0.1667, 0.2574], ["H", 0.8333, 0.5, 0.2574], ["H", 0.0, 0.8333, 0.2574], ["H", 1.0, 0.3333, 0.2574], ["O", 0.8053, 0.7164, 0.8578], ["Ta", 0.4715, 0.1381, 0.9332], ["O", 0.6349, 0.072, 0.682], ["O", 0.8037, 0.5219, 0.7042], ["O", 0.9914, 0.9745, 0.6392], ["O", 0.2961, 0.0831, 0.7922], ["O", 0.1927, 0.1391, 0.6889], ["O", 0.1285, 0.1829, 0.9151], ["O", 0.0531, 0.609, 0.7228], ["O", 0.9651, 0.1024, 0.7311], ["O", 0.1952, 0.3935, 0.6404], ["O", 0.0406, 0.3316, 0.8006], ["Ta", 0.8051, 0.3163, 0.935], ["Ta", 0.985, 0.6711, 0.9366], ["O", 0.3088, 0.4876, 0.9175], ["O", 0.5396, 0.4872, 0.8528], ["O", 0.2076, 0.7828, 0.8555], ["O", 0.0026, 0.7938, 0.9089], ["Sc", 0.7987, 0.0998, 0.7056], ["Ta", 0.6736, 0.0565, 0.7665], ["O", 0.3158, 0.3315, 0.7454], ["Ta", 0.2918, 0.9699, 0.7616], ["O", 0.6485, 0.1905, 0.9139], ["Ta", 0.2428, 0.6482, 0.722], ["O", 0.4686, 0.9992, 0.9601], ["O", 0.5408, 0.7185, 0.8558], ["Ta", 0.7459, 0.5165, 0.8518], ["Ta", 0.0258, 0.3803, 0.6589], ["Sc", 0.9523, 0.7327, 0.7209], ["O", 0.2123, 0.5146, 0.7505], ["O", 0.8181, 0.8012, 0.7374], ["O", 0.0717, 0.0849, 0.7887], ["Sc", 0.6697, 0.4838, 0.6713], ["O", 0.9956, 0.8468, 0.6845], ["O", 0.5059, 0.999, 0.6349], ["O", 0.7408, 0.1911, 0.7966], ["O", 0.3735, 0.4349, 0.6935], ["O", 0.9923, 0.4819, 0.9618], ["O", 0.5155, 0.3003, 0.6904], ["Ta", 0.8834, 0.3818, 0.803], ["O", 0.7877, 0.9747, 0.7787], ["O", 0.9068, 0.2163, 0.6385], ["O", 0.4257, 0.2686, 0.907], ["O", 0.6233, 0.7868, 0.9628], ["Sc", 0.5668, 0.8916, 0.6599], ["O", 0.3047, 0.3071, 0.8383], ["O", 0.4413, 0.6943, 0.7385], ["O", 0.7718, 0.4689, 0.8155], ["O", 0.4379, 0.5147, 0.7968], ["O", 0.6228, 0.3228, 0.864], ["Ta", 0.6305, 0.7509, 0.7194], ["Sc", 0.3254, 0.8185, 0.9333], ["O", 0.973, 0.0141, 0.961], ["Ta", 0.4137, 0.5593, 0.8364], ["O", 0.2331, 0.489, 0.853], ["O", 0.8321, 0.9849, 0.9054], ["Ta", 0.0661, 0.3154, 0.8388], ["Ta", 0.9473, 0.9839, 0.759], ["O", 0.3878, 0.696, 0.6371], ["O", 0.1436, 0.6355, 0.9185], ["O", 0.7637, 0.9171, 0.6865], ["O", 0.3556, 0.1805, 0.9601], ["Ta", 0.9529, 0.1127, 0.931], ["O", 0.9937, 0.5018, 0.6386], ["Ta", 0.3918, 0.5142, 0.7583], ["Ta", 0.3708, 0.5463, 0.6635], ["O", 0.8573, 0.6681, 0.9625], ["Sc", 0.8732, 0.4135, 0.7251], ["Sc", 0.028, 0.7774, 0.8665], ["O", 0.3291, 0.9863, 0.6819], ["Ta", 0.3468, 0.2532, 0.7106], ["Ta", 0.5076, 0.6592, 0.9356], ["O", 0.4911, 0.5061, 0.6404], ["O", 0.9814, 0.3213, 0.9184], ["O", 0.6326, 0.6579, 0.9102], ["O", 0.0731, 0.9164, 0.8348], ["O", 0.8039, 0.6629, 0.6392], ["O", 0.4844, 0.9984, 0.7695], ["O", 0.082, 0.9011, 0.7492], ["O", 0.4635, 0.487, 0.9601], ["O", 0.9303, 0.3161, 0.694], ["Ta", 0.8338, 0.8271, 0.6607], ["O", 0.1519, 0.796, 0.9605], ["O", 0.8907, 0.4424, 0.7667], ["Ta", 0.1859, 0.9835, 0.6629], ["O", 0.7515, 0.1957, 0.7382], ["O", 0.464, 0.7803, 0.9161], ["O", 0.1987, 0.542, 0.6837], ["O", 0.6975, 0.8489, 0.6356], ["O", 0.305, 0.6399, 0.961], ["O", 0.916, 0.5664, 0.8667], ["O", 0.4805, 0.7181, 0.6873], ["Ta", 0.2194, 0.7148, 0.8205], ["O", 0.3206, 0.1344, 0.6385], ["O", 0.3717, 0.6877, 0.8144], ["O", 0.693, 0.6712, 0.6868], ["O", 0.6531, 0.3325, 0.6415], ["O", 0.2897, 0.8274, 0.7322], ["O", 0.8358, 0.1734, 0.9588], ["O", 0.657, 0.9292, 0.7322], ["O", 0.3584, 0.1203, 0.7345], ["O", 0.351, 0.9901, 0.9125], ["O", 0.1528, 0.8412, 0.6369], ["Sc", 0.306, 0.3101, 0.9359], ["O", 0.0499, 0.5567, 0.8167], ["Ta", 0.436, 0.2824, 0.8651], ["Ta", 0.179, 0.0951, 0.8229], ["Ta", 0.1517, 0.4818, 0.9352], ["O", 0.1563, 0.3392, 0.9618], ["O", 0.9052, 0.3133, 0.8468], ["O", 0.6652, 0.3034, 0.962], ["O", 0.3357, 0.1064, 0.8506], ["Sc", 0.7113, 0.8005, 0.8798], ["O", 0.5708, 0.5771, 0.7408], ["Sc", 0.5179, 0.1431, 0.6639], ["O", 0.2162, 0.8156, 0.7897], ["O", 0.0414, 0.1377, 0.8436], ["O", 0.8477, 0.4883, 0.9199]]}, "definitions": "The barrier for holes is the channel's valence edge less the insulator's, and that for electrons is the insulator's conduction edge less the channel's. By our own rule, the glass's valence edge passes over one filled level for every 20 anions, which in oxides usually puts it 0.2 to 0.7 eV under the highest, and with nitrogen can put it further. Its conduction edge passes over up to as many empty levels that are spread over fewer than ten atoms.", "run_times": ["r²SCAN and HSE06 on the channel's crystal (4 atoms): 11 s on 16 vCPUs (Intel Xeon).", "melt, quench and vibrations of the glass with PET-MAD, 6 runs (96 atoms): 1,505 to 1,688 s each on 4 vCPUs (AMD EPYC).", "r²SCAN relaxation of the glass in the DFT code, 6 runs (96 atoms): 323 to 549 s each on 16 vCPUs (Intel Xeon).", "levels of the glass in the DFT code, once with HSE06 and twice with dielectric-dependent PBE0, 6 runs (96 atoms): 288 to 812 s each on 16 vCPUs (Intel Xeon).", "melt and quench of the insulator on the channel with PET-MAD, 10 runs (286 atoms): 1,160 to 1,697 s each on 16 vCPUs (AMD EPYC).", "r²SCAN relaxation of the stack in the DFT code, 10 runs (376 atoms): 507 to 1,589 s each on 16 vCPUs (Intel Xeon)."]}